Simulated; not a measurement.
{"material": "amorphous SiO₂/largely crystalline HfO₂ with an oxide layer of 50% Dy and 50% La", "family": "dipole layers between amorphous silica and largely crystalline hafnia", "design": {"dopant": "La", "codopant": "Dy", "share": 50}, "added_cations_1e14_per_cm2": {"Dy": 3.63, "La": 3.63}, "method": "Learned potentials made this structure. NEP89 quenched the two films, and PET-MAD relaxed them, and then, with every mass set to 25 u, melted the middle of the stack at 5000 K, held it at 3200 K for 4.5 ps, cooled it to 1400 K in 9 ps and then to 100 K, and relaxed it. r²SCAN in our DFT code at 500 eV (PAW, Γ point, dipole correction) then relaxed it for up to 12 steps, towards 0.12 eV/Å. Atoms tagged 0 stayed where the potentials put them, and those tagged 2 moved as one body. The undoped stacks' and crystalline oxides' values were calculated beforehand in our DFT code, with the same PAW files. A threshold shift is the vacuum step of a blank, which is the same stack with a layer of HfO₂, less this stack's. The learned potential is poor for open 4f shells, so it melted Y in place of Dy, and only the DFT relaxation tells the two apart. There Dy is trivalent, with its 4f electrons held in the core, so their levels are left out of the gap.", "check_against_measurements": "This method missed its check: for six elements, differences between mean shifts were 0.32 V off, where 0.25 was allowed and predicting no change gives 0.44. That supports a large change's direction, and not its size. The other quantities are unchecked. Measured with Dy alone, in other stacks: about −0.25 V from a 1 nm cap, of which an unknown share reached the interface (Van Elshocht et al., Journal of Vacuum Science and Technology B 27, 209, 2009).", "limits": "There is no silicon channel, gate metal or fixed charge, and the layer was put at the interface by hand. The potentials have no explicit long-range electrostatics. PET-MAD's energies favour large dipoles more than r²SCAN's do, so it probably exaggerates differences between layers. The slab's free faces can set its gap. The melt's height is fixed by an assumed volume for each oxide, which the added thickness mostly repeats.", "note": "This is one small glass. Its step scatters from glass to glass by 0.6 to 1.2 V, depending on the layer, so only the mean of many is a prediction. A state's shares are as our DFT code divides it among the atoms, and another division would give other shares.", "caution": "Some of these results are doubtful; see the notes after them.", "zero_of_the_shifts": "The blank only adds HfO₂ to HfO₂, which should shift nothing, yet its vacuum step lies 0.26 ± 0.05 V from that of the stack with no layer, for an unknown cause. So the zero of these shifts is unsure by about that much, and those from the blank were mostly more negative than the measured ones.", "threshold_shift_of_all_cells_V": {"mean": -0.479, "standard_error": 0.073, "cells": 128, "mean_from_the_stack_with_no_layer": -0.215}, "r2SCAN": {"vacuum_step_hafnia_less_silica_eV": -0.79, "slab_gap_eV": 4.274, "highest_filled_state_shares": {"O": 0.94, "Si": 0.0, "Hf": 0.02, "Dy": 0.02, "La": 0.02}, "lowest_empty_state_shares": {"O": 0.39, "Si": 0.0, "Hf": 0.61, "Dy": 0.0, "La": 0.0}, "threshold_shift_V": -1.04, "largest_force_left_eV_per_angstrom": 0.119, "dopants": {"Dy": {"effective_coordination_number": 5.77, "oxygen_bond_angstrom": 2.278, "share_of_its_oxygens_on_Si": 0.19, "share_of_its_oxygens_on_Hf": 0.71}, "La": {"effective_coordination_number": 5.37, "oxygen_bond_angstrom": 2.421, "share_of_its_oxygens_on_Si": 0.52, "share_of_its_oxygens_on_Hf": 0.43}}, "Si_O_Si_bridges": 44, "oxygens_on_one_Si": 8, "O_O_bonds": 0}, "structure_from_the_learned_potentials": {"cell_angstrom": [10.5, 10.5, 29.0], "elements": "O O Si O O Si O O O O Si Si O Si O O Si Si Si O Si O O O Si Si O O O O Si Si O O O O Si O O O O O Si O Si Si O Si O O O O Si O O O O O O O O Si O Si Si Si O O Si O O O O O Hf O O O O O O Hf Hf Hf Hf O Hf Hf O O O O O O O Hf O Hf O O O O O O Hf O Hf Hf O O Hf O Hf O O O O O Hf Hf Hf O O Hf O O O Hf O O O Hf Hf O O Hf O O O O Hf Hf O O Dy O Dy La O O O O Dy La O Dy O O La O La O O O", "tags": "10011100110111100111001010010100011010000001010000110001011001111111010121122121211112211111222221211221122211222122111111112222111221221211222211111111111111111111", "positions_angstrom": [[0.315, 2.796, 10.741], [4.109, 6.675, 7.364], [1.584, 4.051, 7.888], [9.307, 9.175, 12.101], [5.602, 6.984, 10.981], [2.537, 4.674, 10.856], [2.352, 7.379, 5.611], [8.678, 5.124, 7.504], [2.433, 1.716, 9.716], [8.636, 3.349, 9.562], [1.629, 8.667, 6.332], [7.616, 4.651, 12.666], [1.053, 8.093, 13.06], [1.404, 9.003, 9.452], [6.474, 1.443, 12.373], [1.655, 8.47, 7.958], [7.398, 9.168, 8.42], [1.87, 7.408, 11.853], [9.259, 10.016, 10.709], [4.14, 4.857, 10.678], [3.836, 0.393, 6.189], [2.869, 3.189, 7.42], [5.103, 7.271, 13.663], [0.127, 3.354, 7.723], [4.931, 7.878, 12.195], [7.943, 5.652, 6.14], [7.91, 9.407, 5.32], [1.196, 7.742, 10.424], [6.96, 10.434, 7.5], [3.348, 7.997, 11.897], [5.672, 6.67, 7.784], [6.789, 10.482, 5.88], [5.194, 10.15, 5.639], [0.075, 9.931, 9.742], [5.582, 9.361, 12.05], [5.534, 3.272, 6.546], [10.156, 8.824, 13.523], [0.074, 8.82, 5.844], [6.182, 8.06, 8.48], [6.534, 6.389, 6.453], [7.602, 4.289, 5.268], [2.514, 9.981, 5.937], [3.943, 3.288, 6.19], [4.809, 0.783, 10.396], [9.007, 8.393, 6.046], [5.268, 0.444, 11.961], [3.984, 0.674, 7.795], [2.973, 6.073, 6.358], [8.116, 2.613, 7.171], [3.692, 1.853, 5.435], [8.704, 3.458, 12.217], [1.817, 4.531, 9.442], [9.042, 3.619, 8.019], [3.614, 4.779, 5.536], [7.008, 1.477, 5.235], [2.812, 9.724, 9.759], [8.846, 6.849, 5.494], [1.937, 5.781, 11.865], [2.549, 3.291, 11.746], [8.65, 8.45, 7.645], [5.913, 5.393, 8.752], [3.563, 0.6, 9.371], [8.98, 1.079, 11.175], [9.239, 2.688, 10.901], [1.673, 2.013, 11.129], [5.618, 5.484, 10.397], [6.811, 3.992, 13.955], [1.463, 0.87, 12.176], [7.038, 2.917, 6.005], [7.932, 9.59, 9.876], [1.665, 5.462, 7.109], [4.141, 0.978, 13.029], [0.507, 5.839, 23.758], [4.504, 5.732, 16.274], [2.833, 4.365, 16.147], [8.147, 7.58, 21.75], [5.427, 0.585, 21.945], [3.777, 7.601, 18.101], [8.192, 2.328, 23.704], [4.05, 9.253, 20.099], [0.502, 2.339, 23.764], [0.111, 9.454, 18.049], [5.375, 2.238, 18.392], [2.588, 7.531, 19.695], [2.61, 4.132, 19.691], [0.5, 9.342, 23.765], [6.899, 4.079, 23.331], [5.066, 5.814, 18.185], [8.885, 5.789, 20.011], [8.87, 3.563, 17.76], [6.549, 0.451, 18.047], [9.203, 7.921, 17.884], [8.147, 4.077, 21.746], [8.192, 9.325, 23.71], [5.426, 4.085, 21.941], [1.649, 7.59, 23.336], [0.177, 0.587, 21.948], [7.984, 0.537, 19.575], [2.897, 7.596, 21.749], [1.093, 3.694, 16.943], [6.882, 9.318, 19.901], [8.147, 0.576, 21.752], [5.426, 7.588, 21.943], [9.357, 2.353, 20.033], [7.586, 3.658, 16.027], [0.175, 7.589, 21.949], [4.311, 2.335, 22.231], [6.898, 7.58, 23.334], [7.116, 10.062, 14.618], [1.179, 8.307, 16.795], [1.647, 0.589, 23.339], [8.196, 5.824, 23.705], [9.562, 2.334, 22.233], [4.06, 2.417, 20.061], [5.75, 2.333, 23.758], [2.943, 9.341, 23.709], [6.403, 4.314, 18.407], [8.78, 2.415, 15.186], [8.054, 3.93, 19.593], [8.171, 7.689, 19.593], [0.038, 2.31, 18.074], [1.4, 2.575, 19.539], [6.416, 7.212, 18.66], [5.392, 9.212, 18.523], [2.898, 4.088, 21.745], [2.948, 5.84, 23.7], [2.945, 2.343, 23.707], [9.564, 5.834, 22.232], [1.58, 5.832, 19.318], [6.816, 2.252, 19.821], [4.107, 5.787, 20.062], [9.56, 9.336, 22.236], [6.896, 0.58, 23.336], [4.176, 0.563, 17.952], [5.754, 5.833, 23.755], [4.315, 5.836, 22.227], [8.073, 5.607, 15.982], [0.176, 4.084, 21.947], [3.754, 3.959, 18.011], [9.387, 9.371, 20.069], [1.652, 4.087, 23.334], [4.31, 9.337, 22.234], [5.749, 9.333, 23.762], [2.898, 0.594, 21.752], [3.309, 7.805, 15.875], [3.208, 3.036, 14.759], [8.354, 0.971, 13.67], [4.77, 3.226, 13.056], [5.492, 8.726, 16.532], [1.228, 0.696, 17.607], [5.889, 2.51, 16.376], [1.446, 9.145, 19.505], [2.63, 0.615, 19.476], [7.151, 7.489, 14.814], [1.96, 5.986, 15.471], [5.411, 0.224, 15.713], [3.407, 9.866, 15.159], [6.521, 4.537, 11.371], [10.323, 6.346, 16.421], [10.309, 10.306, 14.159], [1.978, 0.841, 14.451], [8.027, 6.127, 12.946], [9.485, 7.853, 14.602], [9.285, 0.598, 18.033]]}, "structure_after_r2SCAN": {"cell_angstrom": [10.5, 10.5, 29.0], "elements": "O O Si O O Si O O O O Si Si O Si O O Si Si Si O Si O O O Si Si O O O O Si Si O O O O Si O O O O O Si O Si Si O Si O O O O Si O O O O O O O O Si O Si Si Si O O Si O O O O O Hf O O O O O O Hf Hf Hf Hf O Hf Hf O O O O O O O Hf O Hf O O O O O O Hf O Hf Hf O O Hf O Hf O O O O O Hf Hf Hf O O Hf O O O Hf O O O Hf Hf O O Hf O O O O Hf Hf O O Dy O Dy La O O O O Dy La O Dy O O La O La O O O", "tags": "10011100110111100111001010010100011010000001010000110001011001111111010121122121211112211111222221211221122211222122111111112222111221221211222211111111111111111111", "positions_angstrom": [[0.412, 2.604, 10.495], [4.109, 6.675, 7.364], [1.584, 4.051, 7.888], [9.473, 9.15, 12.052], [5.715, 6.817, 10.979], [2.561, 4.626, 10.866], [2.352, 7.379, 5.611], [8.678, 5.124, 7.504], [2.774, 1.734, 9.912], [8.664, 3.321, 9.548], [1.629, 8.667, 6.332], [7.702, 4.502, 12.499], [1.306, 8.153, 13.009], [1.414, 9.02, 9.432], [6.568, 1.202, 12.378], [1.655, 8.47, 7.958], [7.398, 9.168, 8.42], [1.983, 7.409, 11.752], [9.314, 9.97, 10.656], [4.182, 4.712, 10.698], [3.836, 0.393, 6.189], [2.869, 3.189, 7.42], [5.048, 7.1, 13.589], [0.127, 3.354, 7.723], [5.002, 7.733, 12.126], [7.943, 5.652, 6.14], [7.91, 9.407, 5.32], [1.188, 7.763, 10.401], [6.96, 10.434, 7.5], [3.478, 7.94, 11.65], [5.672, 6.67, 7.784], [6.789, 10.482, 5.88], [5.194, 10.15, 5.639], [0.088, 9.947, 9.648], [5.744, 9.167, 12.048], [5.534, 3.272, 6.546], [10.315, 8.682, 13.456], [0.074, 8.82, 5.844], [6.182, 8.06, 8.48], [6.534, 6.389, 6.453], [7.602, 4.289, 5.268], [2.514, 9.981, 5.937], [3.943, 3.288, 6.19], [5.104, 0.459, 10.193], [9.007, 8.393, 6.046], [5.401, 0.227, 11.81], [3.984, 0.674, 7.795], [2.973, 6.073, 6.358], [8.116, 2.613, 7.171], [3.692, 1.853, 5.435], [8.892, 3.402, 12.128], [1.851, 4.515, 9.44], [9.042, 3.619, 8.019], [3.614, 4.779, 5.536], [7.008, 1.477, 5.235], [2.808, 9.741, 9.751], [8.846, 6.849, 5.494], [1.991, 5.796, 11.808], [2.446, 3.307, 11.825], [8.65, 8.45, 7.645], [5.913, 5.393, 8.752], [3.705, 0.526, 9.383], [9.006, 1.023, 11.107], [9.357, 2.602, 10.81], [1.744, 1.959, 11.159], [5.658, 5.343, 10.374], [6.918, 3.821, 13.775], [1.346, 0.858, 12.197], [7.038, 2.917, 6.005], [7.958, 9.53, 9.882], [1.665, 5.462, 7.109], [4.118, 0.803, 12.622], [0.682, 5.49, 23.343], [4.742, 5.373, 15.915], [3.026, 4.068, 15.836], [8.322, 7.231, 21.334], [5.601, 0.236, 21.529], [3.983, 7.244, 17.702], [8.366, 1.98, 23.289], [4.209, 8.906, 19.695], [0.676, 1.99, 23.348], [0.311, 9.132, 17.55], [5.546, 1.902, 18.022], [2.77, 7.2, 19.275], [2.772, 3.783, 19.29], [0.674, 8.993, 23.349], [7.074, 3.731, 22.916], [5.262, 5.48, 17.819], [9.096, 5.459, 19.62], [9.13, 3.338, 17.42], [6.732, 0.102, 17.662], [9.406, 7.604, 17.462], [8.322, 3.729, 21.331], [8.366, 8.976, 23.295], [5.601, 3.736, 21.526], [1.824, 7.241, 22.92], [0.351, 0.238, 21.532], [8.179, 0.194, 19.166], [3.072, 7.247, 21.333], [1.3, 3.414, 16.629], [7.081, 8.97, 19.51], [8.322, 0.228, 21.336], [5.601, 7.239, 21.528], [9.54, 2.011, 19.624], [7.706, 3.455, 15.788], [0.349, 7.241, 21.533], [4.486, 1.986, 21.815], [7.072, 7.231, 22.919], [7.422, 9.758, 14.44], [1.401, 8.0, 16.344], [1.822, 0.241, 22.923], [8.371, 5.475, 23.289], [9.737, 1.985, 21.818], [4.226, 2.067, 19.664], [5.925, 1.984, 23.343], [3.117, 8.992, 23.294], [6.644, 3.981, 17.946], [8.967, 2.245, 14.99], [8.252, 3.606, 19.205], [8.389, 7.353, 19.18], [0.207, 1.994, 17.676], [1.581, 2.212, 19.132], [6.628, 6.856, 18.287], [5.583, 8.858, 18.164], [3.073, 3.739, 21.33], [3.122, 5.491, 23.284], [3.12, 1.994, 23.292], [9.739, 5.485, 21.817], [1.774, 5.497, 18.869], [7.01, 1.925, 19.409], [4.278, 5.442, 19.669], [9.735, 8.988, 21.821], [7.071, 0.231, 22.92], [4.363, 0.225, 17.57], [5.929, 5.484, 23.34], [4.489, 5.488, 21.812], [8.267, 5.361, 15.694], [0.351, 3.736, 21.532], [3.978, 3.626, 17.662], [9.577, 9.041, 19.656], [1.827, 3.738, 22.918], [4.485, 8.988, 21.819], [5.924, 8.984, 23.347], [3.072, 0.245, 21.337], [3.575, 7.475, 15.437], [3.383, 2.668, 14.554], [8.578, 0.76, 13.541], [4.881, 2.988, 12.862], [5.71, 8.389, 16.196], [1.426, 0.404, 17.117], [6.053, 2.174, 16.017], [1.628, 8.804, 19.021], [2.8, 0.267, 19.069], [7.329, 7.28, 14.614], [2.187, 5.658, 15.082], [5.661, -0.067, 15.426], [3.708, 9.573, 14.819], [6.59, 4.316, 11.23], [10.554, 5.968, 16.076], [10.415, 10.078, 14.251], [2.145, 0.519, 14.402], [8.041, 6.007, 12.69], [9.675, 7.526, 14.334], [9.471, 0.281, 17.619]]}, "notes_on_the_results": {"known_limit": "Where our DFT code holds a lanthanide's 4f shell in the core, it uses pslibrary's PAW files with an added f projector. That projector was set by agreement with VASP, so a repeat in VASP isn't wholly independent. "}, "run_times": ["melt and quench of 2 cells with the learned potential PET-MAD, 64 runs (164 atoms): 2,774 to 5,912 s each on 4 vCPUs (AMD EPYC, Intel Xeon).", "r²SCAN relaxation in our DFT code, 128 runs (164 atoms): 111 to 2,070 s each on 16 vCPUs (AMD EPYC, Intel Xeon).", "HSE06 single point in our DFT code, 4 runs (164 atoms): 469 to 1,177 s each on 16 vCPUs (AMD EPYC, Intel Xeon)."]}